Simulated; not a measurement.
{"property": "migration barrier, by several methods", "host": "MgO", "host_structure": "rock-salt", "defect": "interstitial F", "charge": -1, "unpaired_electrons": 0, "definition": "The highest point of the lowest path that was found on which the guest can travel without end in at least one direction, counted from the defect's lowest form (a form is a relaxed local minimum), at a fixed charge and spin. As for diffusion in equilibrium, the path needn't pass through that form, though a guest that starts there has to get out of it first. The guest may take a host atom's site while that atom stays beside it (within 3.3 Å for the lowest form, unless the path has a lower one, and about 4.7 Å on the way, or 0.3 Å more in the larger cell). It leaves out the energy to form the defect, and any trapping at others. That path is r²SCAN's, for travel in all three dimensions. A rough first look in r²SCAN tried the charges +1 and −1. This one was taken as the lowest of those over part of the gap. It needn't be the stable one at a given Fermi level.", "in_every_method": "The structures are r²SCAN's, in fixed supercells on the host's r²SCAN lattice, and the other methods' values are at those. A method shares the doubts of those that it builds on. There is no zero-point, thermal or spin–orbit term, and the two functionals have no added dispersion term. The values are for supercells with no spin polarisation, and a state with opposite moments on two parts of the defect can be lower. A charged cell has a uniform background, and no correction, which would nearly cancel in a barrier.", "check_against_measurements": "The only measured barriers of interstitials in oxides were of H, Li and He in TiO₂, SnO₂ and In₂O₃. The methods agreed far better with each other than with those. The search can miss a lower form or path, which no later method would mend, and a measured barrier can include trapping or be along a harder direction.", "methods": [{"method": "r²SCAN", "program": "dft", "how": "Plane-wave PAW DFT, on the host's r²SCAN lattice, with the supercell fixed and all atoms free. Forms were relaxed from many starts and joined by climbing-image elastic bands, in r²SCAN at 420 eV, in 128 sites with one mean-value k-point. The search then went on from its low forms and hops in 250 sites with the Γ point. In all it took 39 relaxations and 15 bands in r²SCAN. r²SCAN's barrier is from single points on the deciding structures, at 520 eV with one mean-value k-point. Those runs were made earlier, and aren't among the times below.", "known_error": "It missed 5 measured barriers in oxides by 0.42 eV on average (at worst 1.16 too low).", "barrier_eV": 0.83}, {"method": "HSE06", "program": "dft", "how": "r²SCAN's value, plus the change from r²SCAN to HSE06 in self-consistent single points, in 128 sites at 520 eV with one mean-value k-point.", "known_error": "It missed 5 measured barriers in oxides by 0.44 eV on average (at worst 1.17 too low).", "barrier_eV": 0.8}, {"method": "RPA+ on r²SCAN's orbitals", "program": "dft", "how": "r²SCAN's value, plus the change from r²SCAN to exact exchange with random-phase correlation and a local short-range correction, evaluated once on r²SCAN's orbitals. That is for the whole cell of 128 sites at 500 eV, without the cores' correlation, at the one k-point (½, ½, 0).", "known_error": "It missed 5 measured barriers in oxides by 0.47 eV on average (at worst 1.16 too low). Another k-point moved its change by up to 0.24 eV in a test with a small gap, and by 0.03 or less in four others.", "barrier_eV": 0.84, "each_run_with_its_scf": ["37.5 minutes on 32 vCPUs, with 30 GiB", "43.7 minutes on 32 vCPUs, with 30 GiB"]}, {"method": "RPA+ on HSE06's orbitals", "program": "dft", "how": "HSE06's value, plus the change from HSE06 to exact exchange with random-phase correlation and a local short-range correction, evaluated once on HSE06's orbitals. That is for the whole cell of 128 sites at 500 eV, without the cores' correlation, at the one k-point (½, ½, 0).", "known_error": "It missed 5 measured barriers in oxides by 0.47 eV on average (at worst 1.16 too low). Other k-points moved its change by up to 0.05 eV in five hops in Si and Ge.", "barrier_eV": 0.84, "each_run_with_its_scf": ["52.1 minutes on 60 vCPUs, with 44 GiB", "49.1 minutes on 60 vCPUs, with 44 GiB"]}, {"method": "CCSD(T) embedded in RPA+", "program": "dft", "how": "The value in RPA+ on HSE06's orbitals, plus the change when coupled cluster with singles, doubles and perturbative triples replaces it for 56 electrons on and around 1 F, 4 Mg and 2 O, in the same cell and at the same k-point. It keeps about 8 to 11 virtual natural orbitals for each occupied one, with an MP2 correction for more. The rest of the crystal stays in RPA+.", "known_error": "It missed 5 measured barriers in oxides by 0.46 eV on average (at worst 1.13 too low). A larger region or more virtual orbitals moved it by up to 0.03 eV in five simple closed-shell hops.", "barrier_eV": 0.81, "each_run_with_its_scf_and_rpa": ["104.7 minutes on 60 vCPUs, with 44 GiB", "116.2 minutes on 60 vCPUs, with 44 GiB"]}], "warnings_in_those_runs": {"correlation_precision": "With these settings, the correlated method runs partly below double precision."}, "structures": {"about": "r²SCAN's places in the smaller cell, in Å, of the atoms near the change, at the minimum and then at the saddle, where like atoms are paired by nearness. The saddle needn't lie beside the minimum, so the arrows needn't show a single hop, and an atom's periodic image may be nearer to the guest than the place that is shown. A star marks CCSD(T)'s region.", "unit_cell_ang": [[4.204, 0.0, 0.0], [0.0, 4.204, 0.0], [0.0, 0.0, 4.204]], "supercell_ang": [[0.0, 8.409, 8.409], [8.409, 0.0, 8.409], [8.409, 8.409, 0.0]], "atoms": ["F* 0.00 0.00 0.00 → -1.04 0.00 0.01", "Mg* -1.08 -1.09 -1.08 → -1.04 -1.25 -1.25", "Mg* -1.07 1.09 1.09 → -1.04 1.26 1.26", "Mg* 1.09 1.08 -1.08 → 0.88 1.07 -1.06", "Mg* 1.08 -1.08 1.09 → 0.88 -1.07 1.08", "O* -1.24 -1.26 1.26 → -1.04 -1.48 1.49", "O* -1.25 1.26 -1.25 → -1.04 1.48 -1.47", "O 1.25 1.25 1.26 → 1.03 1.09 1.10", "O 1.26 -1.26 -1.25 → 1.03 -1.09 -1.08", "Mg -3.17 -1.08 1.08 → -2.97 -1.07 1.08", "Mg -3.17 1.08 -1.07 → -2.97 1.07 -1.06", "O -3.16 -1.06 -1.05 → -3.12 -1.09 -1.08", "O -3.16 1.06 1.06 → -3.12 1.09 1.10"]}, "run_times": ["r²SCAN single point, in the DFT code, 2 runs (129 atoms): 12 to 13 s each on 16 vCPUs (AMD EPYC).", "HSE06 single point, in the DFT code, 2 runs (129 atoms): 65 to 67 s each on 16 vCPUs (AMD EPYC).", "RPA+ single point on r²SCAN's orbitals, in the DFT code, 2 runs (129 atoms): 2,251 to 2,625 s each on 32 vCPUs (AMD EPYC).", "RPA+ single point on HSE06's orbitals, in the DFT code, 2 runs (129 atoms): 2,951 to 3,127 s each on 60 vCPUs (Intel Xeon).", "CCSD(T) within RPA+ single point on HSE06's orbitals, in the DFT code, 2 runs (129 atoms): 6,280 to 6,970 s each on 60 vCPUs (Intel Xeon)."]}